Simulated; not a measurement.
{"material": "amorphous Sc₀.₆Al₀.₄O₀.₉₁N₀.₃₉ on 4H-SiC", "family": "amorphous insulators on GaN and silicon carbide", "design": {"channel": "4H-SiC", "host": "Sc", "guest": "Al", "share": 0.4, "nitrogen": 0.3}, "what": "one periodic stack of amorphous Sc₀.₆Al₀.₄O₀.₉₁N₀.₃₉ and 4H-SiC(0001), with two interfaces", "formula": "Al19Sc29C120H24N22O51Si120", "method": "Quenched from the melt with the learned potential PET-MAD, and partly relaxed in r²SCAN with the channel's inner planes held. The barriers use this stack's line-up, HSE06 edges for the channel, and dielectric-dependent PBE0 edges for the vibrating glass. The channel is two mirrored halves, whose backs are capped with hydrogen and face each other across a gap.", "check_against_measurements": {"summary": "Barriers for holes were compared with 18 photoemission values from three groups, mostly of simple oxides on GaN. A change of insulator within one group's values was 0.63 eV off, against 1.03 eV for predicting no change, but among the metal oxides alone it was hardly better than predicting no change. Barriers for electrons failed the same check (1.6 eV off, no better than no change), and oxynitrides, the interface's own dipole and the other properties are unchecked.", "properties": {"barrier for holes": {"bar": "missed, with an error in a change of 0.63 eV, where 0.5 was allowed and predicting no change gives 1.03", "least_change_taken_as_resolved": "0.65 eV"}}, "failed": {"barrier for electrons": "an error in a change of 1.63 eV, against a bar of 0.50 and 1.60 for predicting no change"}}, "known_limit": "Against 12 measured cases on GaN and SiC, ten of this method's conduction edges were within about 0.8 eV, as often high as low. MgO's was about 3 eV too low, and that of an oxide of Al and Ti 1.5 eV too high. So a change in the barrier for electrons between insulators was no better than predicting none.", "caveats": ["By our own rule, a cell is partly crystallised if its cations' strongest Bragg peak is over half a perfect crystal's. Glassy ones have 0.15 to 0.4 of it, and some lie between.", "The hybrid's gaps of these glasses can miss those of real films by about 2 eV either way. Silica's is 9.9 eV against a measured 8.9 (Afanas'ev and Stesmans, 2000), and MgO's barriers on GaN are 2.3 eV for holes and 0.1 for electrons, against a measured 1.2 and 2.8 (Supardan and colleagues, 2019)."], "quench_ps": 13.8, "partly_crystallised": false, "strongest_bragg_peak_of_the_cations": 0.235, "barriers_ev": {"electrons": 0.64, "holes": 0.923}, "r2scan_gap_at_one_k_point_ev": 1.584, "largest_force_left_ev_angstrom": 0.092, "structure_from_learned_potential": {"lattice_angstrom": [[9.228, 5.328, 0.0], [-9.228, 5.328, 0.0], [0.0, 0.0, 45.489]], "sites_fractional": [["Si", 0.0052, 0.5086, 0.6037], ["Si", 0.1674, 0.8372, 0.6006], ["Si", 0.0022, 0.0077, 0.6051], ["Si", 0.1746, 0.3413, 0.6038], ["Si", 0.3374, 0.674, 0.6011], ["Si", 0.334, 0.1699, 0.6027], ["Si", 0.5079, 0.5082, 0.603], ["Si", 0.6716, 0.8328, 0.6053], ["Si", 0.5024, 0.0014, 0.6027], ["Si", 0.6656, 0.3315, 0.6009], ["Si", 0.8377, 0.6703, 0.6021], ["Si", 0.8391, 0.1716, 0.6028], ["C", 0.1693, 0.6709, 0.5876], ["C", 0.3361, 0.0043, 0.5885], ["C", 0.169, 0.1718, 0.5898], ["C", 0.3391, 0.5055, 0.5892], ["C", 0.5062, 0.8374, 0.5892], ["C", 0.5009, 0.3369, 0.589], ["C", 0.6716, 0.6697, 0.5884], ["C", 0.8354, 0.003, 0.5895], ["C", 0.6701, 0.168, 0.5885], ["C", 0.8346, 0.5009, 0.5891], ["C", 0.0012, 0.8394, 0.5888], ["C", 0.006, 0.3401, 0.5898], ["Si", 0.1668, 0.667, 0.5467], ["Si", 0.3338, 0.0009, 0.547], ["Si", 0.1665, 0.1673, 0.5477], ["Si", 0.3343, 0.5006, 0.5473], ["Si", 0.5018, 0.8344, 0.5475], ["Si", 0.4999, 0.3341, 0.5471], ["Si", 0.6675, 0.6675, 0.5472], ["Si", 0.8335, 0.0, 0.5479], ["Si", 0.6674, 0.1664, 0.547], ["Si", 0.8336, 0.5001, 0.5472], ["Si", 0.9996, 0.8348, 0.5473], ["Si", 0.0013, 0.3345, 0.5477], ["C", 0.1667, 0.5, 0.5334], ["C", 0.3333, 0.8333, 0.5334], ["C", 0.1667, 1.0, 0.5334], ["C", 0.3333, 0.3333, 0.5334], ["C", 0.5, 0.6667, 0.5334], ["C", 0.5, 0.1667, 0.5334], ["C", 0.6667, 0.5, 0.5334], ["C", 0.8333, 0.8333, 0.5334], ["C", 0.6667, 1.0, 0.5334], ["C", 0.8333, 0.3333, 0.5334], ["C", 0.0, 0.6667, 0.5334], ["C", 0.0, 0.1667, 0.5334], ["Si", 0.1667, 0.5, 0.4917], ["Si", 0.3333, 0.8333, 0.4917], ["Si", 0.1667, 1.0, 0.4917], ["Si", 0.3333, 0.3333, 0.4917], ["Si", 0.5, 0.6667, 0.4917], ["Si", 0.5, 0.1667, 0.4917], ["Si", 0.6667, 0.5, 0.4917], ["Si", 0.8333, 0.8333, 0.4917], ["Si", 0.6667, 1.0, 0.4917], ["Si", 0.8333, 0.3333, 0.4917], ["Si", 0.0, 0.6667, 0.4917], ["Si", 0.0, 0.1667, 0.4917], ["C", 0.1667, 0.6667, 0.4779], ["C", 0.3333, 0.0, 0.4779], ["C", 0.1667, 0.1667, 0.4779], ["C", 0.3333, 0.5, 0.4779], ["C", 0.5, 0.8333, 0.4779], ["C", 0.5, 0.3333, 0.4779], ["C", 0.6667, 0.6667, 0.4779], ["C", 0.8333, 0.0, 0.4779], ["C", 0.6667, 0.1667, 0.4779], ["C", 0.8333, 0.5, 0.4779], ["C", 0.0, 0.8333, 0.4779], ["C", 0.0, 0.3333, 0.4779], ["Si", 0.1667, 0.6667, 0.4364], ["Si", 0.3333, 0.0, 0.4364], ["Si", 0.1667, 0.1667, 0.4364], ["Si", 0.3333, 0.5, 0.4364], ["Si", 0.5, 0.8333, 0.4364], ["Si", 0.5, 0.3333, 0.4364], ["Si", 0.6667, 0.6667, 0.4364], ["Si", 0.8333, 0.0, 0.4364], ["Si", 0.6667, 0.1667, 0.4364], ["Si", 0.8333, 0.5, 0.4364], ["Si", 0.0, 0.8333, 0.4364], ["Si", 0.0, 0.3333, 0.4364], ["C", 1.0, 0.5, 0.4227], ["C", 0.1667, 0.8333, 0.4227], ["C", 0.0, 0.0, 0.4227], ["C", 0.1667, 0.3333, 0.4227], ["C", 0.3333, 0.6667, 0.4227], ["C", 0.3333, 0.1667, 0.4227], ["C", 0.5, 0.5, 0.4227], ["C", 0.6667, 0.8333, 0.4227], ["C", 0.5, 1.0, 0.4227], ["C", 0.6667, 0.3333, 0.4227], ["C", 0.8333, 0.6667, 0.4227], ["C", 0.8333, 0.1667, 0.4227], ["Si", 1.0, 0.5, 0.381], ["Si", 0.1667, 0.8333, 0.381], ["Si", 0.0, 0.0, 0.381], ["Si", 0.1667, 0.3333, 0.381], ["Si", 0.3333, 0.6667, 0.381], ["Si", 0.3333, 0.1667, 0.381], ["Si", 0.5, 0.5, 0.381], ["Si", 0.6667, 0.8333, 0.381], ["Si", 0.5, 1.0, 0.381], ["Si", 0.6667, 0.3333, 0.381], ["Si", 0.8333, 0.6667, 0.381], ["Si", 0.8333, 0.1667, 0.381], ["C", 0.1667, 0.6667, 0.3672], ["C", 0.3333, 0.0, 0.3672], ["C", 0.1667, 0.1667, 0.3672], ["C", 0.3333, 0.5, 0.3672], ["C", 0.5, 0.8333, 0.3672], ["C", 0.5, 0.3333, 0.3672], ["C", 0.6667, 0.6667, 0.3672], ["C", 0.8333, 0.0, 0.3672], ["C", 0.6667, 0.1667, 0.3672], ["C", 0.8333, 0.5, 0.3672], ["C", 0.0, 0.8333, 0.3672], ["C", 0.0, 0.3333, 0.3672], ["H", 0.1667, 0.6667, 0.3436], ["H", 0.3333, 0.0, 0.3436], ["H", 0.1667, 0.1667, 0.3436], ["H", 0.3333, 0.5, 0.3436], ["H", 0.5, 0.8333, 0.3436], ["H", 0.5, 0.3333, 0.3436], ["H", 0.6667, 0.6667, 0.3436], ["H", 0.8333, 0.0, 0.3436], ["H", 0.6667, 0.1667, 0.3436], ["H", 0.8333, 0.5, 0.3436], ["H", 0.0, 0.8333, 0.3436], ["H", 0.0, 0.3333, 0.3436], ["Si", 0.0014, 0.5029, 0.0042], ["Si", 0.1597, 0.8286, 0.0012], ["Si", 0.002, 0.0047, 0.9984], ["Si", 0.167, 0.3344, 0.9986], ["Si", 0.3298, 0.6698, 0.999], ["Si", 0.3322, 0.163, 0.0013], ["Si", 0.5007, 0.5052, 0.0005], ["Si", 0.6666, 0.84, 0.9986], ["Si", 0.5012, 0.0015, 0.0006], ["Si", 0.674, 0.337, 0.0008], ["Si", 0.8306, 0.6707, 0.9981], ["Si", 0.8384, 0.1734, 0.9994], ["C", 0.1677, 0.6687, 0.0154], ["C", 0.3315, 0.9968, 0.0139], ["C", 0.1681, 0.1688, 0.0136], ["C", 0.3323, 0.5028, 0.0124], ["C", 0.4981, 0.8337, 0.0135], ["C", 0.502, 0.3349, 0.0124], ["C", 0.666, 0.6714, 0.0133], ["C", 0.8354, 0.0043, 0.0127], ["C", 0.6682, 0.1688, 0.014], ["C", 0.8333, 0.5052, 0.0144], ["C", 0.9966, 0.836, 0.0132], ["C", 0.0029, 0.3352, 0.0147], ["Si", 0.1676, 0.6674, 0.0562], ["Si", 0.3329, 0.9991, 0.0556], ["Si", 0.1662, 0.1668, 0.0552], ["Si", 0.3329, 0.5007, 0.0549], ["Si", 0.4995, 0.8329, 0.0552], ["Si", 0.5005, 0.3337, 0.0552], ["Si", 0.6668, 0.668, 0.055], ["Si", 0.8337, 0.0005, 0.0547], ["Si", 0.6671, 0.1669, 0.0555], ["Si", 0.8327, 0.5011, 0.0558], ["Si", 0.9987, 0.8339, 0.055], ["Si", 0.0005, 0.3327, 0.0557], ["C", 0.1667, 0.5, 0.0691], ["C", 0.3333, 0.8333, 0.0691], ["C", 0.1667, 1.0, 0.0691], ["C", 0.3333, 0.3333, 0.0691], ["C", 0.5, 0.6667, 0.0691], ["C", 0.5, 0.1667, 0.0691], ["C", 0.6667, 0.5, 0.0691], ["C", 0.8333, 0.8333, 0.0691], ["C", 0.6667, 1.0, 0.0691], ["C", 0.8333, 0.3333, 0.0691], ["C", 0.0, 0.6667, 0.0691], ["C", 0.0, 0.1667, 0.0691], ["Si", 0.1667, 0.5, 0.1107], ["Si", 0.3333, 0.8333, 0.1107], ["Si", 0.1667, 1.0, 0.1107], ["Si", 0.3333, 0.3333, 0.1107], ["Si", 0.5, 0.6667, 0.1107], ["Si", 0.5, 0.1667, 0.1107], ["Si", 0.6667, 0.5, 0.1107], ["Si", 0.8333, 0.8333, 0.1107], ["Si", 0.6667, 1.0, 0.1107], ["Si", 0.8333, 0.3333, 0.1107], ["Si", 0.0, 0.6667, 0.1107], ["Si", 0.0, 0.1667, 0.1107], ["C", 0.1667, 0.6667, 0.1246], ["C", 0.3333, 0.0, 0.1246], ["C", 0.1667, 0.1667, 0.1246], ["C", 0.3333, 0.5, 0.1246], ["C", 0.5, 0.8333, 0.1246], ["C", 0.5, 0.3333, 0.1246], ["C", 0.6667, 0.6667, 0.1246], ["C", 0.8333, 0.0, 0.1246], ["C", 0.6667, 0.1667, 0.1246], ["C", 0.8333, 0.5, 0.1246], ["C", 0.0, 0.8333, 0.1246], ["C", 0.0, 0.3333, 0.1246], ["Si", 0.1667, 0.6667, 0.1661], ["Si", 0.3333, 0.0, 0.1661], ["Si", 0.1667, 0.1667, 0.1661], ["Si", 0.3333, 0.5, 0.1661], ["Si", 0.5, 0.8333, 0.1661], ["Si", 0.5, 0.3333, 0.1661], ["Si", 0.6667, 0.6667, 0.1661], ["Si", 0.8333, 0.0, 0.1661], ["Si", 0.6667, 0.1667, 0.1661], ["Si", 0.8333, 0.5, 0.1661], ["Si", 0.0, 0.8333, 0.1661], ["Si", 0.0, 0.3333, 0.1661], ["C", 1.0, 0.5, 0.1798], ["C", 0.1667, 0.8333, 0.1798], ["C", 0.0, 0.0, 0.1798], ["C", 0.1667, 0.3333, 0.1798], ["C", 0.3333, 0.6667, 0.1798], ["C", 0.3333, 0.1667, 0.1798], ["C", 0.5, 0.5, 0.1798], ["C", 0.6667, 0.8333, 0.1798], ["C", 0.5, 1.0, 0.1798], ["C", 0.6667, 0.3333, 0.1798], ["C", 0.8333, 0.6667, 0.1798], ["C", 0.8333, 0.1667, 0.1798], ["Si", 1.0, 0.5, 0.2214], ["Si", 0.1667, 0.8333, 0.2214], ["Si", 0.0, 0.0, 0.2214], ["Si", 0.1667, 0.3333, 0.2214], ["Si", 0.3333, 0.6667, 0.2214], ["Si", 0.3333, 0.1667, 0.2214], ["Si", 0.5, 0.5, 0.2214], ["Si", 0.6667, 0.8333, 0.2214], ["Si", 0.5, 1.0, 0.2214], ["Si", 0.6667, 0.3333, 0.2214], ["Si", 0.8333, 0.6667, 0.2214], ["Si", 0.8333, 0.1667, 0.2214], ["C", 0.1667, 0.6667, 0.2353], ["C", 0.3333, 0.0, 0.2353], ["C", 0.1667, 0.1667, 0.2353], ["C", 0.3333, 0.5, 0.2353], ["C", 0.5, 0.8333, 0.2353], ["C", 0.5, 0.3333, 0.2353], ["C", 0.6667, 0.6667, 0.2353], ["C", 0.8333, 0.0, 0.2353], ["C", 0.6667, 0.1667, 0.2353], ["C", 0.8333, 0.5, 0.2353], ["C", 0.0, 0.8333, 0.2353], ["C", 0.0, 0.3333, 0.2353], ["H", 0.1667, 0.6667, 0.2588], ["H", 0.3333, 0.0, 0.2588], ["H", 0.1667, 0.1667, 0.2588], ["H", 0.3333, 0.5, 0.2588], ["H", 0.5, 0.8333, 0.2588], ["H", 0.5, 0.3333, 0.2588], ["H", 0.6667, 0.6667, 0.2588], ["H", 0.8333, 0.0, 0.2588], ["H", 0.6667, 0.1667, 0.2588], ["H", 0.8333, 0.5, 0.2588], ["H", 0.0, 0.8333, 0.2588], ["H", 0.0, 0.3333, 0.2588], ["Sc", 0.4904, 0.6446, 0.7879], ["Al", 0.299, 0.9913, 0.7044], ["Al", 0.6383, 0.8823, 0.8857], ["O", 0.3386, 0.152, 0.965], ["O", 0.2125, 0.611, 0.8935], ["Al", 0.3878, 0.5365, 0.7262], ["Sc", 0.2054, 0.0209, 0.8324], ["O", 0.3776, 0.1702, 0.8581], ["Al", 0.3417, 0.3136, 0.7707], ["N", 0.5985, 0.1487, 0.7761], ["O", 0.2991, 0.9644, 0.7956], ["O", 0.8415, 0.795, 0.69], ["O", 0.9766, 0.2008, 0.9065], ["N", 0.695, 0.7524, 0.8108], ["Sc", 0.9906, 0.1111, 0.7936], ["O", 0.9962, 0.502, 0.9685], ["O", 0.4663, 0.4843, 0.755], ["N", 0.6858, 0.8247, 0.6425], ["O", 0.7715, 0.0242, 0.693], ["O", 0.5249, 0.8575, 0.7912], ["O", 0.637, 0.1819, 0.8508], ["Sc", 0.4258, 0.8407, 0.9319], ["O", 0.0217, 0.0216, 0.9619], ["O", 0.794, 0.9135, 0.8651], ["O", 0.8512, 0.1735, 0.6392], ["O", 0.7467, 0.7189, 0.7474], ["O", 0.3432, 0.1733, 0.6394], ["O", 0.5059, 0.5047, 0.9637], ["O", 0.5025, 0.3587, 0.9061], ["Sc", 0.1091, 0.8091, 0.775], ["O", 0.5503, 0.7094, 0.9036], ["Al", 0.7014, 0.6672, 0.6615], ["Sc", 0.1282, 0.4702, 0.776], ["Sc", 0.8049, 0.4545, 0.6637], ["Sc", 0.0306, 0.8746, 0.666], ["O", 0.5105, 0.6903, 0.7031], ["Sc", 0.5198, 0.3528, 0.7146], ["Sc", 0.386, 0.5596, 0.6672], ["O", 0.7, 0.4201, 0.744], ["Al", 0.9511, 0.5247, 0.8257], ["O", 0.4169, 0.3253, 0.8067], ["Sc", 0.8191, 0.6118, 0.7247], ["N", 0.8425, 0.1886, 0.9616], ["O", 0.1618, 0.0273, 0.695], ["O", 0.2307, 0.8213, 0.6862], ["Al", 0.6789, 0.0298, 0.7802], ["N", 0.0043, 0.0211, 0.6433], ["Al", 0.6894, 0.0312, 0.9463], ["N", 0.8051, 0.9954, 0.7567], ["N", 0.6074, 0.0014, 0.9095], ["O", 0.8644, 0.3473, 0.6921], ["Al", 0.811, 0.8341, 0.7774], ["O", 0.4976, 0.013, 0.6384], ["O", 0.3714, 0.1926, 0.7498], ["Al", 0.188, 0.6909, 0.6562], ["Al", 0.4108, 0.0616, 0.7645], ["Al", 0.8015, 0.2423, 0.8311], ["N", 0.3574, 0.3959, 0.6976], ["Al", 0.6785, 0.8991, 0.83], ["O", 0.1625, 0.3265, 0.9628], ["Sc", 0.0626, 0.3955, 0.8865], ["O", 0.4626, 0.1492, 0.6924], ["O", 0.3071, 0.9176, 0.7392], ["N", 0.6862, 0.5143, 0.6884], ["O", 0.9729, 0.3845, 0.8458], ["N", 0.6607, 0.8526, 0.9608], ["Al", 0.0731, 0.1821, 0.9375], ["Sc", 0.124, 0.7734, 0.8759], ["Sc", 0.8835, 0.199, 0.72], ["O", 0.9197, 0.3361, 0.7574], ["O", 0.1571, 0.8257, 0.6364], ["Sc", 0.2016, 0.2133, 0.6747], ["O", 0.1929, 0.3565, 0.6406], ["Sc", 0.2623, 0.3599, 0.8274], ["N", 0.5171, 0.8556, 0.854], ["O", 0.8403, 0.6635, 0.6389], ["N", 0.7973, 0.0856, 0.8146], ["Sc", 0.2096, 0.6902, 0.7212], ["O", 0.9341, 0.6353, 0.8512], ["N", 0.2926, 0.6036, 0.7502], ["O", 0.309, 0.6747, 0.9625], ["O", 0.6916, 0.3441, 0.9632], ["O", 0.8136, 0.6703, 0.9624], ["N", 0.0544, 0.9103, 0.8642], ["Sc", 0.504, 0.3283, 0.946], ["Sc", 0.6528, 0.6835, 0.9407], ["Sc", 0.0266, 0.3677, 0.666], ["N", 0.994, 0.8957, 0.7952], ["Sc", 0.5606, 0.2644, 0.8199], ["O", 0.3312, 0.681, 0.6372], ["Al", 0.7577, 0.3346, 0.7689], ["O", 0.2841, 0.8826, 0.8492], ["N", 0.3367, 0.5847, 0.821], ["Sc", 0.4742, 0.0223, 0.8736], ["Sc", 0.0187, 0.0738, 0.8761], ["O", 0.1394, 0.8088, 0.9657], ["N", 0.1838, 0.1366, 0.9112], ["O", 0.5231, 0.5293, 0.6393], ["O", 0.6463, 0.3097, 0.6377], ["Al", 0.4902, 0.1565, 0.6541], ["Al", 0.8596, 0.3578, 0.9474], ["Sc", 0.1261, 0.6415, 0.9369], ["Sc", 0.8761, 0.7826, 0.8382], ["N", 0.2695, 0.3911, 0.8729], ["Al", 0.3356, 0.2688, 0.887], ["N", 0.0119, 0.5266, 0.6413], ["O", 0.0998, 0.6398, 0.8015], ["Sc", 0.7163, 0.8477, 0.7165], ["O", 0.0501, 0.24, 0.6961], ["N", 0.7819, 0.3877, 0.8088], ["O", 0.0284, 0.6796, 0.7388], ["N", 0.2606, 0.8638, 0.9139], ["N", 0.1697, 0.3019, 0.7823], ["O", 0.1979, 0.5653, 0.685], ["Al", 0.8225, 0.0053, 0.6565], ["O", 0.515, 0.0041, 0.9643], ["Sc", 0.1923, 0.9867, 0.9375], ["Sc", 0.3803, 0.6126, 0.8707], ["Sc", 0.352, 0.7914, 0.8182], ["O", 0.9497, 0.4569, 0.9158], ["O", 0.0988, 0.147, 0.8346]]}, "structure_after_r2scan": {"lattice_angstrom": [[9.228, 5.328, 0.0], [-9.228, 5.328, 0.0], [0.0, 0.0, 45.489]], "sites_fractional": [["Si", 0.0021, 0.5046, 0.6033], ["Si", 0.1657, 0.8338, 0.6003], ["Si", 1.0, 0.004, 0.6052], ["Si", 0.1725, 0.3378, 0.6033], ["Si", 0.3351, 0.671, 0.601], ["Si", 0.3318, 0.1668, 0.6022], ["Si", 0.5056, 0.5049, 0.6027], ["Si", 0.6687, 0.8289, 0.6054], ["Si", 0.4995, 0.9983, 0.6025], ["Si", 0.6625, 0.3278, 0.6007], ["Si", 0.835, 0.6663, 0.602], ["Si", 0.8359, 0.167, 0.6029], ["C", 0.1672, 0.6677, 0.5874], ["C", 0.3337, 0.0014, 0.5882], ["C", 0.1669, 0.1686, 0.5897], ["C", 0.3371, 0.503, 0.5891], ["C", 0.5038, 0.8344, 0.5893], ["C", 0.4988, 0.3341, 0.5888], ["C", 0.6697, 0.6669, 0.5884], ["C", 0.8331, 0.9996, 0.5896], ["C", 0.6681, 0.165, 0.5885], ["C", 0.8318, 0.4975, 0.5891], ["C", 0.9991, 0.836, 0.5889], ["C", 0.0032, 0.3359, 0.5899], ["Si", 0.1666, 0.6665, 0.5467], ["Si", 0.3334, 0.0002, 0.547], ["Si", 0.1661, 0.1666, 0.5476], ["Si", 0.334, 0.5003, 0.5473], ["Si", 0.5014, 0.8339, 0.5476], ["Si", 0.4996, 0.3337, 0.5471], ["Si", 0.6672, 0.6671, 0.5472], ["Si", 0.833, 0.9994, 0.5479], ["Si", 0.6671, 0.1658, 0.5471], ["Si", 0.8329, 0.4994, 0.5472], ["Si", 0.9992, 0.8343, 0.5473], ["Si", 0.0007, 0.3338, 0.5477], ["C", 0.1667, 0.5, 0.5334], ["C", 0.3333, 0.8333, 0.5334], ["C", 0.1667, 1.0, 0.5334], ["C", 0.3333, 0.3333, 0.5334], ["C", 0.5, 0.6667, 0.5334], ["C", 0.5, 0.1667, 0.5334], ["C", 0.6667, 0.5, 0.5334], ["C", 0.8333, 0.8333, 0.5334], ["C", 0.6667, 1.0, 0.5334], ["C", 0.8333, 0.3333, 0.5334], ["C", 0.0, 0.6667, 0.5334], ["C", 0.0, 0.1667, 0.5334], ["Si", 0.1667, 0.5, 0.4917], ["Si", 0.3333, 0.8333, 0.4917], ["Si", 0.1667, 1.0, 0.4917], ["Si", 0.3333, 0.3333, 0.4917], ["Si", 0.5, 0.6667, 0.4917], ["Si", 0.5, 0.1667, 0.4917], ["Si", 0.6667, 0.5, 0.4917], ["Si", 0.8333, 0.8333, 0.4917], ["Si", 0.6667, 1.0, 0.4917], ["Si", 0.8333, 0.3333, 0.4917], ["Si", 0.0, 0.6667, 0.4917], ["Si", 0.0, 0.1667, 0.4917], ["C", 0.1667, 0.6667, 0.4779], ["C", 0.3333, 0.0, 0.4779], ["C", 0.1667, 0.1667, 0.4779], ["C", 0.3333, 0.5, 0.4779], ["C", 0.5, 0.8333, 0.4779], ["C", 0.5, 0.3333, 0.4779], ["C", 0.6667, 0.6667, 0.4779], ["C", 0.8333, 0.0, 0.4779], ["C", 0.6667, 0.1667, 0.4779], ["C", 0.8333, 0.5, 0.4779], ["C", 0.0, 0.8333, 0.4779], ["C", 0.0, 0.3333, 0.4779], ["Si", 0.1667, 0.6667, 0.4364], ["Si", 0.3333, 0.0, 0.4364], ["Si", 0.1667, 0.1667, 0.4364], ["Si", 0.3333, 0.5, 0.4364], ["Si", 0.5, 0.8333, 0.4364], ["Si", 0.5, 0.3333, 0.4364], ["Si", 0.6667, 0.6667, 0.4364], ["Si", 0.8333, 0.0, 0.4364], ["Si", 0.6667, 0.1667, 0.4364], ["Si", 0.8333, 0.5, 0.4364], ["Si", 0.0, 0.8333, 0.4364], ["Si", 0.0, 0.3333, 0.4364], ["C", 1.0, 0.5, 0.4227], ["C", 0.1667, 0.8333, 0.4227], ["C", 0.0, 0.0, 0.4227], ["C", 0.1667, 0.3333, 0.4227], ["C", 0.3333, 0.6667, 0.4227], ["C", 0.3333, 0.1667, 0.4227], ["C", 0.5, 0.5, 0.4227], ["C", 0.6667, 0.8333, 0.4227], ["C", 0.5, 1.0, 0.4227], ["C", 0.6667, 0.3333, 0.4227], ["C", 0.8333, 0.6667, 0.4227], ["C", 0.8333, 0.1667, 0.4227], ["Si", 1.0, 0.5, 0.381], ["Si", 0.1667, 0.8333, 0.381], ["Si", 0.0, 0.0, 0.381], ["Si", 0.1667, 0.3333, 0.381], ["Si", 0.3333, 0.6667, 0.381], ["Si", 0.3333, 0.1667, 0.381], ["Si", 0.5, 0.5, 0.381], ["Si", 0.6667, 0.8333, 0.381], ["Si", 0.5, 1.0, 0.381], ["Si", 0.6667, 0.3333, 0.381], ["Si", 0.8333, 0.6667, 0.381], ["Si", 0.8333, 0.1667, 0.381], ["C", 0.1667, 0.6667, 0.3672], ["C", 0.3333, 0.0, 0.3672], ["C", 0.1667, 0.1667, 0.3672], ["C", 0.3333, 0.5, 0.3672], ["C", 0.5, 0.8333, 0.3672], ["C", 0.5, 0.3333, 0.3672], ["C", 0.6667, 0.6667, 0.3672], ["C", 0.8333, 0.0, 0.3672], ["C", 0.6667, 0.1667, 0.3672], ["C", 0.8333, 0.5, 0.3672], ["C", 0.0, 0.8333, 0.3672], ["C", 0.0, 0.3333, 0.3672], ["H", 0.1667, 0.6667, 0.3436], ["H", 0.3333, 0.0, 0.3436], ["H", 0.1667, 0.1667, 0.3436], ["H", 0.3333, 0.5, 0.3436], ["H", 0.5, 0.8333, 0.3436], ["H", 0.5, 0.3333, 0.3436], ["H", 0.6667, 0.6667, 0.3436], ["H", 0.8333, 0.0, 0.3436], ["H", 0.6667, 0.1667, 0.3436], ["H", 0.8333, 0.5, 0.3436], ["H", 0.0, 0.8333, 0.3436], ["H", 0.0, 0.3333, 0.3436], ["Si", 0.9999, 0.4994, 0.0039], ["Si", 0.1588, 0.8244, 0.0008], ["Si", 0.0012, 0.0006, 0.9983], ["Si", 0.165, 0.33, 0.9982], ["Si", 0.3279, 0.6645, 0.9992], ["Si", 0.3304, 0.1593, 0.001], ["Si", 0.4985, 0.5002, 0.0001], ["Si", 0.6647, 0.8361, 0.9986], ["Si", 0.5006, 0.9993, 0.0004], ["Si", 0.6718, 0.3337, 0.0007], ["Si", 0.8303, 0.6671, 0.9981], ["Si", 0.836, 0.1697, 0.9994], ["C", 0.1662, 0.665, 0.0153], ["C", 0.3304, 0.9938, 0.0136], ["C", 0.1669, 0.1655, 0.0134], ["C", 0.331, 0.4985, 0.0123], ["C", 0.4966, 0.8308, 0.0134], ["C", 0.5003, 0.3315, 0.0124], ["C", 0.6645, 0.6673, 0.013], ["C", 0.8344, 0.0008, 0.0126], ["C", 0.6669, 0.1664, 0.0141], ["C", 0.8321, 0.5019, 0.0143], ["C", 0.9964, 0.8326, 0.0131], ["C", 0.0017, 0.3322, 0.0145], ["Si", 0.1673, 0.6668, 0.0561], ["Si", 0.3326, 0.9984, 0.0553], ["Si", 0.1662, 0.1663, 0.055], ["Si", 0.3326, 0.4999, 0.0548], ["Si", 0.4992, 0.8324, 0.055], ["Si", 0.5002, 0.333, 0.0551], ["Si", 0.6665, 0.6674, 0.0548], ["Si", 0.8337, 0.0001, 0.0546], ["Si", 0.6669, 0.1666, 0.0554], ["Si", 0.8326, 0.5007, 0.0556], ["Si", 0.9987, 0.8333, 0.0549], ["Si", 0.0004, 0.3323, 0.0555], ["C", 0.1667, 0.5, 0.0691], ["C", 0.3333, 0.8333, 0.0691], ["C", 0.1667, 1.0, 0.0691], ["C", 0.3333, 0.3333, 0.0691], ["C", 0.5, 0.6667, 0.0691], ["C", 0.5, 0.1667, 0.0691], ["C", 0.6667, 0.5, 0.0691], ["C", 0.8333, 0.8333, 0.0691], ["C", 0.6667, 1.0, 0.0691], ["C", 0.8333, 0.3333, 0.0691], ["C", 0.0, 0.6667, 0.0691], ["C", 0.0, 0.1667, 0.0691], ["Si", 0.1667, 0.5, 0.1107], ["Si", 0.3333, 0.8333, 0.1107], ["Si", 0.1667, 1.0, 0.1107], ["Si", 0.3333, 0.3333, 0.1107], ["Si", 0.5, 0.6667, 0.1107], ["Si", 0.5, 0.1667, 0.1107], ["Si", 0.6667, 0.5, 0.1107], ["Si", 0.8333, 0.8333, 0.1107], ["Si", 0.6667, 1.0, 0.1107], ["Si", 0.8333, 0.3333, 0.1107], ["Si", 0.0, 0.6667, 0.1107], ["Si", 0.0, 0.1667, 0.1107], ["C", 0.1667, 0.6667, 0.1246], ["C", 0.3333, 0.0, 0.1246], ["C", 0.1667, 0.1667, 0.1246], ["C", 0.3333, 0.5, 0.1246], ["C", 0.5, 0.8333, 0.1246], ["C", 0.5, 0.3333, 0.1246], ["C", 0.6667, 0.6667, 0.1246], ["C", 0.8333, 0.0, 0.1246], ["C", 0.6667, 0.1667, 0.1246], ["C", 0.8333, 0.5, 0.1246], ["C", 0.0, 0.8333, 0.1246], ["C", 0.0, 0.3333, 0.1246], ["Si", 0.1667, 0.6667, 0.1661], ["Si", 0.3333, 0.0, 0.1661], ["Si", 0.1667, 0.1667, 0.1661], ["Si", 0.3333, 0.5, 0.1661], ["Si", 0.5, 0.8333, 0.1661], ["Si", 0.5, 0.3333, 0.1661], ["Si", 0.6667, 0.6667, 0.1661], ["Si", 0.8333, 0.0, 0.1661], ["Si", 0.6667, 0.1667, 0.1661], ["Si", 0.8333, 0.5, 0.1661], ["Si", 0.0, 0.8333, 0.1661], ["Si", 0.0, 0.3333, 0.1661], ["C", 1.0, 0.5, 0.1798], ["C", 0.1667, 0.8333, 0.1798], ["C", 0.0, 0.0, 0.1798], ["C", 0.1667, 0.3333, 0.1798], ["C", 0.3333, 0.6667, 0.1798], ["C", 0.3333, 0.1667, 0.1798], ["C", 0.5, 0.5, 0.1798], ["C", 0.6667, 0.8333, 0.1798], ["C", 0.5, 1.0, 0.1798], ["C", 0.6667, 0.3333, 0.1798], ["C", 0.8333, 0.6667, 0.1798], ["C", 0.8333, 0.1667, 0.1798], ["Si", 1.0, 0.5, 0.2214], ["Si", 0.1667, 0.8333, 0.2214], ["Si", 0.0, 0.0, 0.2214], ["Si", 0.1667, 0.3333, 0.2214], ["Si", 0.3333, 0.6667, 0.2214], ["Si", 0.3333, 0.1667, 0.2214], ["Si", 0.5, 0.5, 0.2214], ["Si", 0.6667, 0.8333, 0.2214], ["Si", 0.5, 1.0, 0.2214], ["Si", 0.6667, 0.3333, 0.2214], ["Si", 0.8333, 0.6667, 0.2214], ["Si", 0.8333, 0.1667, 0.2214], ["C", 0.1667, 0.6667, 0.2353], ["C", 0.3333, 0.0, 0.2353], ["C", 0.1667, 0.1667, 0.2353], ["C", 0.3333, 0.5, 0.2353], ["C", 0.5, 0.8333, 0.2353], ["C", 0.5, 0.3333, 0.2353], ["C", 0.6667, 0.6667, 0.2353], ["C", 0.8333, 0.0, 0.2353], ["C", 0.6667, 0.1667, 0.2353], ["C", 0.8333, 0.5, 0.2353], ["C", 0.0, 0.8333, 0.2353], ["C", 0.0, 0.3333, 0.2353], ["H", 0.1667, 0.6667, 0.2588], ["H", 0.3333, 0.0, 0.2588], ["H", 0.1667, 0.1667, 0.2588], ["H", 0.3333, 0.5, 0.2588], ["H", 0.5, 0.8333, 0.2588], ["H", 0.5, 0.3333, 0.2588], ["H", 0.6667, 0.6667, 0.2588], ["H", 0.8333, 0.0, 0.2588], ["H", 0.6667, 0.1667, 0.2588], ["H", 0.8333, 0.5, 0.2588], ["H", 0.0, 0.8333, 0.2588], ["H", 0.0, 0.3333, 0.2588], ["Sc", 0.4916, 0.6006, 0.7916], ["Al", 0.2927, 0.9785, 0.7032], ["Al", 0.6331, 0.8564, 0.8861], ["O", 0.3371, 0.1465, 0.9647], ["O", 0.1991, 0.5941, 0.8923], ["Al", 0.3779, 0.5233, 0.7255], ["Sc", 0.1867, 0.9937, 0.8312], ["O", 0.3547, 0.1801, 0.8511], ["Al", 0.3381, 0.3012, 0.7701], ["N", 0.5921, 0.1234, 0.7748], ["O", 0.2892, 0.9394, 0.7942], ["O", 0.8361, 0.7826, 0.6906], ["O", 0.9686, 0.1815, 0.9073], ["N", 0.6903, 0.7253, 0.8125], ["Sc", 0.9774, 0.091, 0.794], ["O", 0.994, 0.4968, 0.9682], ["O", 0.4586, 0.4663, 0.7524], ["N", 0.6831, 0.8182, 0.6427], ["O", 0.7674, 0.0107, 0.6942], ["O", 0.5244, 0.8288, 0.7934], ["O", 0.6093, 0.1562, 0.8495], ["Sc", 0.4286, 0.8362, 0.9344], ["O", 0.0208, 0.0134, 0.9618], ["O", 0.7877, 0.8877, 0.866], ["O", 0.8468, 0.166, 0.6394], ["O", 0.7404, 0.6968, 0.7488], ["O", 0.339, 0.1683, 0.6389], ["O", 0.5037, 0.4967, 0.9633], ["O", 0.494, 0.3317, 0.9045], ["Sc", 0.0969, 0.7804, 0.7768], ["O", 0.546, 0.6849, 0.9039], ["Al", 0.6966, 0.6601, 0.6614], ["Sc", 0.1209, 0.4473, 0.7772], ["Sc", 0.8011, 0.4485, 0.6632], ["Sc", 0.0248, 0.8628, 0.6658], ["O", 0.5045, 0.6798, 0.7039], ["Sc", 0.512, 0.3426, 0.7145], ["Sc", 0.3811, 0.5518, 0.6668], ["O", 0.6941, 0.3997, 0.7437], ["Al", 0.9369, 0.4983, 0.8265], ["O", 0.4416, 0.362, 0.8045], ["Sc", 0.8131, 0.5929, 0.7252], ["N", 0.8391, 0.1836, 0.9617], ["O", 0.1572, 0.0179, 0.6946], ["O", 0.21, 0.8049, 0.6859], ["Al", 0.6703, 0.0049, 0.7807], ["N", 0.0002, 0.0139, 0.6435], ["Al", 0.6943, 0.0246, 0.9454], ["N", 0.8001, 0.9703, 0.759], ["N", 0.6063, 0.9818, 0.9091], ["O", 0.8609, 0.3404, 0.6918], ["Al", 0.8054, 0.81, 0.7789], ["O", 0.4934, 0.0087, 0.6381], ["O", 0.3675, 0.1758, 0.7517], ["Al", 0.1814, 0.6817, 0.6557], ["Al", 0.4042, 0.0397, 0.7638], ["Al", 0.7794, 0.2158, 0.8316], ["N", 0.3503, 0.3851, 0.6965], ["Al", 0.6626, 0.8706, 0.8292], ["O", 0.1602, 0.3184, 0.9624], ["Sc", 0.049, 0.3754, 0.8866], ["O", 0.4548, 0.1397, 0.6917], ["O", 0.3124, 0.904, 0.7368], ["N", 0.6788, 0.503, 0.6883], ["O", 0.951, 0.3559, 0.8467], ["N", 0.6569, 0.8456, 0.9607], ["Al", 0.0735, 0.1716, 0.9375], ["Sc", 0.1231, 0.7542, 0.8757], ["Sc", 0.878, 0.1929, 0.7188], ["O", 0.912, 0.3137, 0.7587], ["O", 0.1547, 0.8203, 0.636], ["Sc", 0.1957, 0.202, 0.6736], ["O", 0.1892, 0.3505, 0.6402], ["Sc", 0.2595, 0.3305, 0.8288], ["N", 0.5079, 0.8287, 0.8549], ["O", 0.8362, 0.657, 0.6389], ["N", 0.7824, 0.0613, 0.8158], ["Sc", 0.2033, 0.6775, 0.7212], ["O", 0.9292, 0.6149, 0.8519], ["N", 0.2722, 0.5766, 0.7496], ["O", 0.307, 0.6639, 0.9627], ["O", 0.6877, 0.3399, 0.9631], ["O", 0.8143, 0.6658, 0.9622], ["N", 0.0503, 0.8917, 0.8658], ["Sc", 0.4996, 0.3194, 0.9451], ["Sc", 0.6526, 0.6766, 0.9414], ["Sc", 0.0238, 0.3601, 0.6651], ["N", 0.9871, 0.8712, 0.7975], ["Sc", 0.5459, 0.2531, 0.8188], ["O", 0.3267, 0.6751, 0.6371], ["Al", 0.7476, 0.3117, 0.7689], ["O", 0.2794, 0.8667, 0.8482], ["N", 0.328, 0.5587, 0.8224], ["Sc", 0.4675, 0.9877, 0.8738], ["Sc", 0.0088, 0.0538, 0.8762], ["O", 0.1412, 0.8014, 0.9651], ["N", 0.1797, 0.122, 0.911], ["O", 0.5204, 0.5244, 0.6391], ["O", 0.6421, 0.3052, 0.6374], ["Al", 0.4856, 0.1521, 0.6536], ["Al", 0.8551, 0.3519, 0.9478], ["Sc", 0.1267, 0.6289, 0.9364], ["Sc", 0.8662, 0.7595, 0.8406], ["N", 0.2511, 0.3705, 0.874], ["Al", 0.3255, 0.253, 0.8863], ["N", 0.0072, 0.5197, 0.641], ["O", 0.0879, 0.611, 0.8025], ["Sc", 0.7125, 0.8324, 0.718], ["O", 0.0428, 0.2296, 0.6949], ["N", 0.7665, 0.3653, 0.8089], ["O", 0.0226, 0.6652, 0.7395], ["N", 0.268, 0.855, 0.9129], ["N", 0.1653, 0.2784, 0.7836], ["O", 0.1938, 0.5568, 0.6845], ["Al", 0.8187, 0.9979, 0.6571], ["O", 0.5165, 0.0029, 0.9642], ["Sc", 0.1944, 0.9769, 0.937], ["Sc", 0.3683, 0.5901, 0.8715], ["Sc", 0.3451, 0.7628, 0.8179], ["O", 0.9444, 0.4452, 0.9159], ["O", 0.0806, 0.1211, 0.8347]]}, "definitions": "The barrier for holes is the channel's valence edge less the insulator's, and that for electrons is the insulator's conduction edge less the channel's. By our own rule, the glass's valence edge passes over one filled level for every 20 anions, which in oxides usually puts it 0.2 to 0.7 eV under the highest, and with nitrogen can put it further. Its conduction edge passes over up to as many empty levels that are spread over fewer than ten atoms.", "run_times": ["r²SCAN and HSE06 on the channel's crystal (8 atoms): 8 s on 16 vCPUs (Intel Xeon).", "melt, quench and vibrations of the glass with PET-MAD, 6 runs (115 atoms): 2,372 to 2,706 s each on 4 vCPUs (AMD EPYC).", "r²SCAN relaxation of the glass in the DFT code, 6 runs (115 atoms): 135 to 546 s each on 16 vCPUs (AMD EPYC, Intel Xeon).", "levels of the glass in the DFT code, once with HSE06 and twice with dielectric-dependent PBE0, 6 runs (115 atoms): 209 to 285 s each on 16 vCPUs (AMD EPYC).", "melt and quench of the insulator on the channel with PET-MAD, 10 runs (289 atoms): 1,029 to 3,092 s each on 16 vCPUs (AMD EPYC, Intel Xeon).", "r²SCAN relaxation of the stack in the DFT code, 10 runs (385 atoms): 173 to 408 s each on 16 vCPUs (AMD EPYC, Intel Xeon)."]}